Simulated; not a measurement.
{"formula": "C12H12I3N2Sb", "space_group": "P-1", "property": "relaxed structure and formation energy", "method": {"name": "r²SCAN+rVV10", "program": "dft", "known_error": "On molecular and organic crystals with hydrogen in our tests, none with a Hubbard U, it put 14 formation energies 0.1 eV per atom below their measured enthalpies, and made volumes 5% too small, on average. Its competing phases and elements may have used any of our builds. Put on one zero, their energies agreed within 0.13 meV per atom in nine of ten, but about one magnetic run in fifty ended in another state."}, "notes": ["The values with spin–orbit coupling rest on a further run, with no atom moved. All the others leave it out.", "The hull is built from a list of measured and predicted phases of these elements, in the same method. Most of those were relaxed by a learned potential and then loosely by DFT, which in a few left the potential's cell as it was.", "The formation energy leaves out zero-point energy, which matters with so much hydrogen.", "An organic compound can lie far above the hull and still keep, since its bonds change only over high barriers.", "The groups are judged by their atoms' distances, and leave out bonds to metals.", "A label such as N1 counts that element's sites, in the structure's order.", "Our list of phases has no other structure of this formula, so none was compared.", "The gap in r²SCAN+rVV10 is typically 20 to 30% too narrow, by our tests.", "With spin–orbit coupling a gap in r²SCAN+rVV10 is usually too narrow, so it needn't be nearer the real one than the gap without."], "caution": "Some of these results are doubtful; see the notes after them.", "values": {"formation_energy_eV_per_atom": -0.077, "energy_above_hull_meV_per_atom": 182, "cohesive_energy_eV_per_atom": 4.65, "band_gap_eV": 2.34, "gap_is_direct": true, "least_direct_gap_eV": 2.34, "density_g_per_cm3": 2.68, "volume_Å3_per_atom": 14.18, "magnetic_order": "none", "formation_energy_with_spin_orbit_eV_per_atom": -0.074, "band_gap_with_spin_orbit_eV": 2.23, "least_direct_gap_with_spin_orbit_eV": 2.23, "covalent_groups_of_non_metals_per_formula_unit": {"C12H12N2": 1}, "dimensions_of_bonding": 1, "is_polar": false, "nearest_neighbours_Å": {"H–C": 1.08, "N–C": 1.34, "C–C": 1.38, "N–Sb": 2.45, "Sb–I": 2.84, "H–I": 3.06}, "neighbours": {"N1 and N2": "2 C at 1.34 Å (119° apart) and 1 Sb at 2.45 to 2.47 Å", "H1, H2, H3, H4, H5, H6, H7, H8, H9, H10, H11 and H12": "1 C at 1.08 to 1.09 Å", "C1, C3, C4 and C8": "1 H at 1.08 Å, 1 N at 1.34 Å and 1 C at 1.38 Å (N–C–C 122°)", "C2, C5, C7 and C12": "1 H at 1.08 to 1.09 Å and 2 C at 1.38 to 1.40 Å (C–C–C 120°)", "C6 and C11": "3 C at 1.39 to 1.50 Å", "C9 and C10": "2 H at 1.09 Å (108° apart) and 2 C at 1.50 to 1.55 Å (C–C–C 109 to 112°)", "Sb": "2 N at 2.45 and 2.47 Å (176° apart) and 4 I (2 at 2.84 to 2.85 and 2 at 3.23 to 3.27 Å)", "I1 and I3": "1 Sb at 2.84 to 2.85 Å", "I2": "1 H at 3.06 Å (bonded to another atom) and 2 Sb at 3.23 and 3.27 Å (Sb–I–Sb 87°)"}, "shortest_distances_of_other_pairs_Å": {"C–Sb": 3.33}, "lowest_mixture_of_other_formulas": [{"formula": "NH4I", "space_group": "P4/nmm", "share_of_atoms": 0.4, "formation_energy_eV_per_atom": -0.499, "structure_is_from": "the Materials Project"}, {"formula": "C", "share_of_atoms": 0.367}, {"formula": "CH4", "space_group": "I-43m", "share_of_atoms": 0.167, "formation_energy_eV_per_atom": -0.258, "structure_is_from": "the Materials Project"}, {"formula": "SbI3", "space_group": "R-3", "share_of_atoms": 0.044, "formation_energy_eV_per_atom": -0.367, "structure_is_from": "the Materials Project"}, {"formula": "Sb", "share_of_atoms": 0.022}], "energy_above_that_mixture_meV_per_atom": 182}, "structure": {"cell": {"a": 9.054, "b": 9.932, "c": 10.985, "alpha": 63.76, "beta": 73.96, "gamma": 85.38}, "sites": [["N", "2i", 0.122, 0.1317, 0.1912], ["N", "2i", 0.2636, 0.2492, 0.7146], ["H", "2i", 0.028, 0.6964, 0.8542], ["H", "2i", 0.099, 0.4075, 0.7021], ["H", "2i", 0.153, 0.4934, 0.1253], ["H", "2i", 0.2861, 0.9738, 0.2324], ["H", "2i", 0.2762, 0.6025, 0.677], ["H", "2i", 0.3007, 0.4533, 0.3611], ["H", "2i", 0.3657, 0.7121, 0.3017], ["H", "2i", 0.4243, 0.5571, 0.1012], ["H", "2i", 0.4417, 0.1055, 0.7225], ["H", "2i", 0.4393, 0.3147, 0.3908], ["H", "2i", 0.4404, 0.5851, 0.867], ["H", "2i", 0.48, 0.1493, 0.2165], ["C", "2i", 0.0861, 0.2746, 0.1601], ["C", "2i", 0.1872, 0.3792, 0.1491], ["C", "2i", 0.2183, 0.3853, 0.7023], ["C", "2i", 0.2617, 0.09, 0.2088], ["C", "2i", 0.3177, 0.493, 0.6885], ["C", "2i", 0.3315, 0.3358, 0.1716], ["C", "2i", 0.3687, 0.1881, 0.1997], ["C", "2i", 0.4102, 0.2165, 0.7135], ["C", "2i", 0.4193, 0.4296, 0.3203], ["C", "2i", 0.4412, 0.4411, 0.1713], ["C", "2i", 0.4708, 0.4604, 0.6873], ["C", "2i", 0.4838, 0.6817, 0.2999], ["Sb", "2i", 0.0675, 0.0565, 0.7697], ["I", "2i", 0.0319, 0.7289, 0.4655], ["I", "2i", 0.1985, 0.8299, 0.0312], ["I", "2i", 0.2866, 0.9445, 0.6008]], "relaxed_in": "r²SCAN+rVV10", "before_relaxation": {"source": "a measured one from the Crystallography Open Database", "space_group": "P-1", "cell": {"a": 9.104, "b": 9.819, "c": 10.971, "alpha": 66.41, "beta": 73.36, "gamma": 84.4}, "sites": [["N", "2i", 0.1169, 0.1206, 0.2021], ["N", "2i", 0.2568, 0.2509, 0.7231], ["H", "2i", 0.0167, 0.7058, 0.8356], ["H", "2i", 0.1251, 0.4233, 0.6803], ["H", "2i", 0.1506, 0.4657, 0.1425], ["H", "2i", 0.2861, 0.9846, 0.2296], ["H", "2i", 0.2932, 0.5971, 0.6537], ["H", "2i", 0.3147, 0.4609, 0.3536], ["H", "2i", 0.402, 0.724, 0.2588], ["H", "2i", 0.4202, 0.5316, 0.1123], ["H", "2i", 0.4217, 0.1119, 0.7641], ["H", "2i", 0.4357, 0.3344, 0.3811], ["H", "2i", 0.4588, 0.5944, 0.8603], ["H", "2i", 0.4607, 0.1463, 0.2131], ["C", "2i", 0.0805, 0.2642, 0.1749], ["C", "2i", 0.1801, 0.3675, 0.1621], ["C", "2i", 0.2221, 0.3935, 0.6917], ["C", "2i", 0.2577, 0.0825, 0.2136], ["C", "2i", 0.3227, 0.4986, 0.6755], ["C", "2i", 0.3268, 0.3249, 0.1786], ["C", "2i", 0.3638, 0.1794, 0.2033], ["C", "2i", 0.3959, 0.2114, 0.7409], ["C", "2i", 0.4183, 0.4332, 0.3179], ["C", "2i", 0.437, 0.4324, 0.1751], ["C", "2i", 0.4692, 0.4583, 0.6917], ["C", "2i", 0.4972, 0.6904, 0.2731], ["Sb", "2i", 0.0658, 0.0603, 0.77], ["I", "2i", 0.0373, 0.7328, 0.4514], ["I", "2i", 0.193, 0.8179, 0.0238], ["I", "2i", 0.2882, 0.952, 0.5962]]}}, "measured": ["Measured at 100 K: a = 9.104 Å, b = 9.819 Å, c = 10.971 Å, α = 66.41°, β = 73.36° and γ = 84.40° (Sorg et al., Dalton transactions, 2020; COD 7703809). The relaxed volume is 1.2% smaller. In the measured cell, the relaxed fractional coordinates put every atom but H within 0.28 Å of its measured place, and every H within 0.47 Å. A measured place of H is often rough, above all where it was found with X-rays, which hardly see H and put it too near the atom that it is bonded to."], "notes_on_the_results": {"notes": ["DFT reaches this structure both by itself and after a learned potential has taken the relaxation's first steps. No distortion of lower symmetry was looked for, except any that an order of spins or orbitals brings, so the crystal may be unstable against one.", "Through its 2 N and 4 I, Sb shares an edge with 1 Sb. That count leaves out C.", "The strongest bonds, judged by their lengths, form chains, and the shortest contact between those is H–H at 2.41 Å. Between atoms other than H it is C–C at 3.72 Å.", "The formation energy is relative to N₂ molecules, H₂ molecules, graphite, rhombohedral Sb and solid I₂.", "No moments survive from a start with parallel spins.", "The band gap is direct, at the zone-boundary point k = (0.5, −0.5, 0). Here k is in the reciprocal axes of the conventional cell.", "Its band edges weren't searched for again with spin–orbit coupling, so its gap with that may be too wide."]}, "run_times": {"relaxation_and_ground_state": ["The learned potential PET-MAD, first guess at the structure, which DFT may not use (60 atoms): 25 s on 4 vCPUs (Intel Xeon).", "r²SCAN+rVV10 single point, 3 runs (60 atoms): from 12 s (8 k-points) to 21 s (12 k-points, spin-polarised) on 16 vCPUs (AMD EPYC), summing to 52 s.", "r²SCAN+rVV10 relaxation, 4 runs (60 atoms): from 26 s (48 k-points, 2 steps) to 76 s (12 k-points, 13 steps) on 16 vCPUs (AMD EPYC), summing to 3.0 min.", "r²SCAN+rVV10 single point with band energies, 2 runs (60 atoms, 12 k-points): 20 s (bands at 24 k-points) and 40 s (bands at 69 k-points) on 16 vCPUs (AMD EPYC).", "r²SCAN+rVV10+SOC single point with band energies (60 atoms, 8 k-points, bands at 11 k-points): 33 s on 16 vCPUs (AMD EPYC).", "Together these used 89 vCPU-minutes."]}}